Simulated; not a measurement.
{"formula": "BeO", "space_group": "P6_3mc", "property": "point defect", "of": {"defect": "F on O's site"}, "method": {"name": "r²SCAN supercell at one k-point, searched from several starting structures in PBEsol, corrected for its size, and set against HSE06's band edges, with the energies of the states that are stable or nearly so from a larger supercell of 224 atoms", "program": "VASP 6.6.1, with our DFT code for the band edges and the permittivity, and pydefect 0.10.1 for the correction", "known_error": "Twenty donors' levels were 0.15 eV from measured ones on average, but the seven deeper than 0.1 eV were 0.4 off and the worst 1.4; formation energies were 0.5 eV off for Schottky and Frenkel pairs, nearly all in halides, and a like calculation of neutral oxygen vacancies was 0.8 eV off; those tests had no larger supercell."}, "notes": ["Charges from +1 to −3 were calculated, in a supercell of 104 atoms whose images lie 9.7 Å apart. There, at one mean-value k-point, away from Γ, VASP relaxed 19 defect structures with PBEsol, and then, with r²SCAN, the best at each charge that the defect held. A relaxation stops, often at its first step in the second functional, once it is predicted to gain under 4 meV more in the first or 8 meV in the second, and that gain is counted. One that runs out of steps may have up to 50 meV left. The size correction (after Kumagai and Oba) uses a static permittivity of 6.7 to 7.5 by axis.", "A charge more negative than −1 would be unusual for this defect, and isn't counted. Its last electrons may be trapped on the host's atoms beside it. Whether a charge more negative than −1 is stable isn't known, since that turns on an energy that this method can't give.", "The remaining notes are on the crystal's structure and ground state.", "The gap in r²SCAN is typically 20 to 30% too narrow, by our tests."], "caution": "Some of these results are doubtful; see the notes after them.", "structure": {"cell": {"a": 2.691, "c": 4.37}, "sites": [["Be", "2b", "1/3", "2/3", 0], ["O", "2b", "1/3", "2/3", 0.3777]], "relaxed_in": "r²SCAN", "starting_structure": "a measured one from the Crystallography Open Database"}, "values": {"host_band_gap_eV": 9.57, "stable_charges": [1, -1], "further_charges_may_be_stable": true, "transition_levels": [{"charges": "+1/-1", "above_valence_band_eV": 7.97, "below_conduction_band_eV": 1.61}], "formation_energy_with_fermi_level_at_valence_band_top_eV": {"+1": -4.09, "0": 4.29, "-1": 11.85}, "formation_energy_with_fermi_level_in_mid_gap_eV": 0.69, "growth_for_these_energies": {"favours_the_defect": "most", "chemical_potentials_from_elements_at_0_K_eV": {"F": -5.25, "O": -5.96}, "in_equilibrium_with": ["elemental Be", "solid BeF₂ from the Materials Project"]}, "capture_of_a_carrier": {"charge_before": -1, "captures": "hole", "zero_phonon_line_eV": 7.56, "relaxation_energy_eV": 2.52, "mean_phonon_energy_meV": 92, "huang_rhys_factor": 27.4, "classical_barrier_to_nonradiative_capture_eV": 2.52, "emission_peak_if_radiative_eV": 5.04, "emission_width_at_300_K_eV": 1.17}}, "ground_state": {"method": "r²SCAN", "program": "our DFT code", "energy_above_hull_meV_per_atom": 0, "magnetic_order": "none"}, "notes_on_the_results": {"notes": ["Aligned by the mean electrostatic potential, HSE06's valence-band top lies 0.88 eV below r²SCAN's, and its conduction-band bottom 0.12 eV above r²SCAN's, whose gap is 8.58 eV with the supercell's settings. Unless it is said below, a deep level stays put while those edges move, so its depth changes by that edge's shift.", "With r²SCAN, VASP also relaxed the states that are stable or nearly so in a larger supercell, of 224 atoms whose images lie 12.5 Å apart, and corrected them likewise. That changed their energies by −0.03 eV at +1, −0.02 eV at 0, −0.06 eV at −1, −0.19 eV at −2 and −0.51 eV at −3. The results include those changes, while the structures, the relaxation that follows a capture and any other state's energy are the first cell's. Counting from the valence-band top, the first cell alone gave (+1/−1) at 7.98 eV; (−1/−3) at 9.32 eV. Not all of that is settled. A still larger cell might move (−1/−3) by up to as much again, either way.", "The level (+1/−1) takes more than one electron at once (negative U), and there the charge 0 lies 0.41 eV higher.", "At a charge of +1, it has 4 Be at 1.79 to 1.84 Å, where O had 4 Be at 1.64 Å. At a charge of −1, it has 3 Be at 1.49 to 1.78 Å, where O had 4 Be at 1.64 Å, and lies 0.8 Å off the site. At a charge of −3, it has 3 Be at 1.52 to 1.76 Å, where O had 4 Be at 1.64 Å, and lies 1.1 Å off the site, and 2 Be atoms have moved 0.7 Å towards the defect's site.", "At a charge of −1 the defect can capture a hole from the valence-band top, which frees 7.56 eV. The atoms then move, by 2.4 amu^½ Å in mass-weighted distance, and give 2.52 eV to phonons, so the emission peaks at 5.04 eV. Of that relaxation, 0.43 eV is the correction for the cell's size, mostly for the ions' polarisation beyond it. The motion and its forces are only those within the cell. By the forces that set off that motion, the phonons' mean energy is 92 meV, and so the Huang–Rhys factor is 27. That makes the band 1.13 eV wide at half its height in the cold, and 1.17 eV at 300 K. The two states' parabolas cross 2.5 eV up, which is the classical barrier to capture without light. Any error in HSE06's gap passes into these energies. This capture is at the level (0/−1), 7.56 eV above the valence-band top and 2.02 eV below the conduction-band bottom. That isn't among the levels above, since the state at a charge of 0 misses being stable by 0.41 eV where it comes nearest. In that state, with one unpaired electron and 44% of the atoms' spin on one Be, it has 3 Be at 1.60 to 1.72 Å, where O had 4 Be at 1.64 Å, and lies 0.6 Å off the site. Stiff modes rule the phonons' mean energy, so the Huang–Rhys factor is a lower bound. The hole is taken from its band's edge, though by this method it first traps itself in this crystal, by 0.62 eV, which would lower the zero-phonon line by as much. In our tests in GaN, this method's emission peaks were 0.15 to 0.9 eV too low.", "These numbers aren't settled, and are only for information. With the Fermi level at the valence-band top, the formation energy came out at 21.30 eV at a charge of −2 and 30.04 eV at −3. Counted from the valence-band top, the runs put the level (−1/−3) at 9.10 eV.", "F₂ and O₂ are taken as no richer than at 1000 K and 1 bar, and all else is at 0 K. With the Fermi level less than 4.09 eV above the valence-band top its energy is below zero, so it would form until it had pushed the Fermi level back.", "Only the nearest neighbours are listed, so longer bonds may be left out. HSE06 often makes so wide a gap too narrow, by a few tenths of an eV or, in the widest, by over 2 eV, so levels may lie further from one edge or both than is given, and one just inside the true gap may be missed. The edges' error also passes into the formation energies of charged states, and of those with a shallow or localised carrier."]}, "run_times": {"this_property": ["Our DFT code, r²SCAN single point (4 atoms, 486 k-points): 7 s on 4 vCPUs (Intel Xeon Platinum 8259CL).", "Our DFT code, HSE06 single point (4 atoms, 245 k-points): 2 s on 16 vCPUs (AMD EPYC).", "Our DFT code, r²SCAN single point with band energies (4 atoms, 847 k-points, bands at 4 k-points): 4 s on 4 vCPUs (AMD EPYC).", "Our DFT code, r²SCAN DFPT Γ-point phonons, permittivity and Born charges with their ground state (4 atoms, 486 k-points, 486-point k-mesh for the density and further k-points of its own for the field's response): 9 s on 4 vCPUs (AMD EPYC).", "pydefect, finite-size charge corrections, 25 runs: 2 to 3 s each on 4 vCPUs (AMD EPYC), summing to 59 s.", "Its runs, timed or not, include those on the perfect crystal, and any on an element, but not those behind its hull of competing phases."]}}